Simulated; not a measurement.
{"formula": "CsSrRuCl6", "space_group": "P312", "property": "band gap", "method": {"name": "HSE06, without phonons or spin–orbit coupling", "program": "dft", "known_error": "In our one test on a magnet of a 4d or 5d metal HSE06's gap was about 2 eV wider than the measured one, and in 44 magnetic insulators of 3d metals it missed by 0.7 eV on average."}, "notes": ["Whether the gap is direct is judged in the zone of the magnetic cell, which is twice as large as the crystal's primitive cell and folds its bands.", "An atomic sphere holds only a third to three quarters of a 4d or 5d ion's spin.", "The remaining notes are on the crystal's structure and ground state.", "r²SCAN+rVV10 can choose the wrong magnetic order, or give one to a crystal that really has none."], "caution": "The crystal's structure or ground state is in some doubt; see the notes after the results.", "structure": {"cell": {"a": 6.898, "c": 7.44}, "sites": [["Cs", "1a", 0, 0, 0], ["Sr", "1d", "1/3", "2/3", 0.5], ["Ru", "1f", "2/3", "1/3", 0.5], ["Cl", "6l", 0.3872, 0.0538, 0.6881]], "relaxed_in": "r²SCAN+rVV10", "starting_structure": "a calculated one from the Alexandria database"}, "values": {"band_gap_eV": 2.25, "gap_type": "direct", "least_direct_gap_eV": 2.25, "sizes_of_the_largest_moments_within_atomic_spheres_μB": {"Ru": 0.77}}, "ground_state": {"method": "r²SCAN+rVV10", "program": "dft", "energy_above_hull_meV_per_atom": 111, "band_gap_eV": 0.71, "magnetic_order": "antiferromagnetic", "kind_of_order_is_decided_in_this_method": false}, "notes_on_the_results": {"notes": ["The remaining notes are on the crystal's structure and ground state.", "The magnetic order is undecided, since the lowest states are too close to rank with confidence.", "The gap depends on the order: in r²SCAN+rVV10 and on the same k-points, another state, with a net moment of 1.0 μB per formula unit, has a gap that is 0.13 eV narrower.", "The ground state leaves out spin–orbit coupling, which is strong on Ru, and can change or remove the moments, and with them the order and any gap."]}, "run_times": {"this_property": ["HSE06 single point with band energies (18 atoms, 12 k-points, bands at 4 k-points, spin-polarised): 2.0 min on 16 vCPUs (Intel Xeon)."]}}